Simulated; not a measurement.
{"formula": "ZnTe", "space_group": "F-43m", "property": "point defect", "of": {"defect": "F on Te's site"}, "method": {"name": "DD-RSH-CAM supercell at one k-point, with the atoms held where r²SCAN+rVV10 left them after a search in PBEsol, and corrected for its size", "program": "VASP 6.6.1, with our DFT code for the band gap and the permittivities, and pydefect 0.10.1 for the correction", "known_error": "Seventeen donors' levels were 0.19 eV from measured ones on average, but the six deeper than 0.1 eV were 0.4 off and the worst 1.7."}, "notes": ["Charges from +1 to −1 were calculated, in a supercell of 54 atoms whose images lie 12.9 Å apart. There, at one mean-value k-point, away from Γ, VASP relaxed nine defect structures with PBEsol, and then, with r²SCAN+rVV10, the best at each charge that the defect held. A relaxation stops, often at its first step in the second functional, once it is predicted to gain under 4 meV more in the first or 8 meV in the second, and that gain is counted. One that runs out of steps may have up to 50 meV left. The size correction (after Kumagai and Oba) uses a static permittivity of 10.3.", "VASP then ran DD-RSH-CAM on four of the defect's structures and on the perfect cell, with the atoms held. Those are the states that were stable in r²SCAN or might become so, and the hybrid hasn't tested any other charge. The valence-band top is the perfect cell's highest level, moved by r²SCAN's step from its k-point to the true top, and the gap of 2.8 eV is DD-RSH-CAM's by our DFT code. These values leave out spin–orbit coupling, which narrows the ground state's gap by 0.28 eV. DD-RSH-CAM's share of exact exchange falls from 100% at short range to 13% at long range, which is the inverse of the crystal's electronic permittivity, and is half way between at 0.4 Å.", "Only the nearest neighbours are listed, so longer bonds may be left out.", "The remaining notes are on the crystal's structure and ground state.", "The gap in r²SCAN+rVV10 is typically 20 to 30% too narrow, by our tests.", "With spin–orbit coupling a gap in r²SCAN+rVV10 is usually too narrow, so it needn't be nearer the real one than the gap without."], "values": {"host_band_gap_eV": 2.8, "stable_charges": [1, -1], "transition_levels": [{"charges": "+1/-1", "above_valence_band_eV": 1.61, "below_conduction_band_eV": 1.19}]}, "structure": {"cell": {"a": 6.082}, "sites": [["Zn", "4a", 0, 0, 0], ["Te", "4c", 0.25, 0.25, 0.25]], "relaxed_in": "r²SCAN+rVV10", "starting_structure": "a calculated one from the Materials Project"}, "ground_state": {"method": "r²SCAN+rVV10", "program": "our DFT code", "energy_above_hull_meV_per_atom": 0, "magnetic_order": "none"}, "notes_on_the_results": {"notes": ["As the Fermi level rises through the gap, the defect's charge goes from +1 to −1. (+1/−1) lies 1.61 eV above the valence-band top and 1.19 eV below the conduction-band bottom. It takes more than one electron at once (negative U), and there the charge 0 lies 0.40 eV higher.", "Counting from the valence-band top, the study from r²SCAN+rVV10's energies, in HSE06's gap of 2.3 eV, has (+1/−1) at 1.27 eV. That puts (+1/−1) 1.05 eV below HSE06's conduction-band bottom.", "At a charge of +1, it has 2 Zn at 2.01 Å, where Te had 4 Zn at 2.63 Å (of which 2 Zn are now 3.72 to 3.79 Å away), and lies 0.9 Å off the site. At a charge of −1, it has 2 Zn at 2.02 Å, where Te had 4 Zn at 2.63 Å (of which 2 Zn are now 2.99 to 3.12 Å away), and lies 1.2 Å off the site, and one Zn atom has moved 1.2 Å off its site.", "The remaining notes are on the crystal's structure and ground state.", "The crystal's relaxation began in space group P3_1 with 6 atoms in the primitive cell, and ended within 0.03 Å of the higher symmetry of space group F-43m."]}, "run_times": {"this_property": ["Our DFT code, r²SCAN DFPT permittivity and Born charges with their ground state (2 atoms, 7×7×7 k-mesh, further k-points of its own for the field's response): 13 s on 4 vCPUs (AMD EPYC).", "Our DFT code, RPA@r²SCAN dielectric matrix at one q-point with its ground state (2 atoms, 2×2×2 k-mesh, 505 empty bands, 150 eV screening cutoff): 4 s on 4 vCPUs (AMD EPYC).", "Our DFT code, DD-RSH-CAM single point (2 atoms, 6×6×6 k-mesh): 8 s on 16 vCPUs (AMD EPYC).", "Our DFT code, DD-RSH-CAM's screened stand-in single point with band energies (2 atoms, 6×6×6 k-mesh, bands at 3 k-points): 17 s on 16 vCPUs (AMD EPYC).", "Our DFT code, r²SCAN single point, 2 runs (2 atoms): 4 s (6×6×6 k-mesh) and 6 s (9×9×9 k-mesh) on 4 vCPUs.", "Our DFT code, r²SCAN single point with band energies, 3 runs (2 atoms): from 5 s (7×7×7 k-mesh, bands at 4 k-points) to 7 s (6×6×6 k-mesh, bands at 45 k-points) on 4 vCPUs (AMD EPYC), summing to 18 s.", "Our DFT code, HSE06 single point with band energies (2 atoms, 6×6×6 k-mesh, bands at 3 k-points): 13 s on 16 vCPUs (AMD EPYC).", "Our DFT code, r²SCAN DFPT Γ-point phonons, permittivity and Born charges with their ground state (2 atoms, 7×7×7 k-mesh, further k-points of its own for the field's response): 16 s on 4 vCPUs (AMD EPYC).", "pydefect, finite-size charge corrections, 13 runs: 2 to 4 s each on 4 vCPUs, summing to 31 s.", "Its runs, timed or not, include those on the perfect crystal, and the semilocal search for the defect's structures."]}}